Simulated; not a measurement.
{"formula": "WSe2", "space_group": "P-6m2", "property": "Raman spectrum", "method": {"name": "harmonic modes at Γ, from force constants by displacements in r²SCAN+rVV10, and Born charges and Raman tensors by perturbation theory in r²SCAN, with Placzek's formula for a powder's areas at 532 nm and 300 K, off resonance", "program": "The DFT code, with our own scripts for the modes, their symmetries and their areas", "known_error": "In our tests on 40 insulators, half of 110 measured Raman lines were met within 1.4%, and nine in ten within 7%; the line of largest area was the one that is measured strongest in 8 of 10 crystals (whose spectra we took from memory), and no efficiency was set against a measured one."}, "notes": ["Strongest means of largest area. Widths aren't calculated, and a narrow line may stand taller.", "Polar modes are given at their transverse frequencies, with only the Raman area that is scattered within about 15 cm⁻¹ of those. Their longitudinal and oblique waves scatter at other frequencies, and are left out of the lines, the total and the shares.", "Stability away from Γ wasn't calculated.", "The values leave out spin–orbit coupling.", "The remaining notes are on the crystal's structure and ground state.", "The gap in r²SCAN+rVV10 is typically 20 to 30% too narrow, by our tests.", "With spin–orbit coupling a gap in r²SCAN+rVV10 is usually too narrow, so it needn't be nearer the real one than the gap without."], "caution": "Some of these results are doubtful; see the notes after them.", "values": {"lines_allowed_by_symmetry": 3, "strongest_line_cm-1": 253, "strongest_line_percent_of_area": 63, "strongest_line_efficiency_1e-9_per_cm_per_sr": 1200, "total_efficiency_1e-9_per_cm_per_sr": 2000, "lines": [{"frequency_cm-1": 174, "symmetry": "E″", "area_percent_of_strongest": "<1", "kinetic_energy_and_motion": "Se 100%"}, {"frequency_cm-1": 248, "symmetry": "E′", "area_percent_of_strongest": 58, "kinetic_energy_and_motion": "Se 54%, W 46%"}, {"frequency_cm-1": 253, "symmetry": "A1′", "area_percent_of_strongest": 100, "kinetic_energy_and_motion": "Se 100%"}], "optical_modes_by_where_symmetry_allows_them": {"Raman": "A1′ + E″", "infrared": "A2″", "Raman and infrared": "E′"}, "mean_electronic_permittivity": 10.23}, "structure": {"cell": {"a": 3.297, "c": 7.185}, "sites": [["W", "1a", 0, 0, 0], ["Se", "2h", "1/3", "2/3", 0.2319]], "relaxed_in": "r²SCAN+rVV10", "starting_structure": "a calculated one from the Alexandria database"}, "ground_state": {"method": "r²SCAN+rVV10", "program": "dft", "energy_above_hull_meV_per_atom": 27, "magnetic_order": "none"}, "notes_on_the_results": {"notes": ["In the vibration at 253 cm⁻¹, with the largest move of an atom taken as 0.1 Å, the first-order changes of length include +0.07 Å for W–Se (2.53 Å long).", "With a least direct gap of only 1.68 eV in r²SCAN+rVV10, the Raman strengths are rough, and in our test a gap of 1.2 eV gave ZnO the wrong strongest line. They grow fast as a gap narrows, so any error in the gap shows in them, and a laser of 2.33 eV that is near the real gap, or above it, gives other strengths, by resonance.", "The remaining notes are on the crystal's structure and ground state.", "In a separate calculation of its elastic constants at 0 K, a strain lowered the structure's energy, so it came out mechanically unstable. These values are for it undistorted.", "The crystal lies 27 meV per atom above another structure of this formula, a measured one (COD 9012193) in space group P6_3/mmc."]}, "run_times": {"this_property": ["r²SCAN+rVV10 finite-difference Γ-point phonons with their ground state (3 atoms, 256 k-points): 43 s on 4 vCPUs (Intel Xeon).", "r²SCAN DFPT permittivity and Born charges with their ground state (3 atoms, 256 k-points, 605-point k-mesh for the density and further k-points of its own for the field's response): 34 s on 4 vCPUs (AMD EPYC).", "r²SCAN DFPT Raman tensors and χ⁽²⁾ with their ground state (3 atoms, 196 k-points, 1,372-point k-mesh for the density and further k-points of its own for the field's response): 42 s on 16 vCPUs (Intel Xeon).", "Together these used 16 vCPU-minutes."]}}